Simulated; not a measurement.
{"material": "amorphous SiO₂/largely crystalline HfO₂ with an oxide layer of 75% Dy and 25% Tl", "family": "dipole layers between amorphous silica and largely crystalline hafnia", "design": {"dopant": "Tl", "codopant": "Dy", "share": 75}, "added_cations_1e14_per_cm2": {"Dy": 5.44, "Tl": 1.81}, "method": "Learned potentials made this structure. NEP89 quenched the two films, and PET-MAD relaxed them, and then, with every mass set to 25 u, melted the middle of the stack at 5000 K, held it at 3200 K for 4.5 ps, cooled it to 1400 K in 9 ps and then to 100 K, and relaxed it. r²SCAN in our DFT code at 500 eV (PAW, Γ point, dipole correction) then relaxed it for up to 12 steps, towards 0.12 eV/Å. Atoms tagged 0 stayed where the potentials put them, and those tagged 2 moved as one body. The undoped stacks' and crystalline oxides' values were calculated beforehand in our DFT code, with the same PAW files. A threshold shift is the vacuum step of a blank, which is the same stack with a layer of HfO₂, less this stack's. The learned potential is poor for open 4f shells, so it melted Y in place of Dy, and only the DFT relaxation tells the two apart. There Dy is trivalent, with its 4f electrons held in the core, so their levels are left out of the gap.", "check_against_measurements": "This method missed its check: for six elements, differences between mean shifts were 0.32 V off, where 0.25 was allowed and predicting no change gives 0.44. That supports a large change's direction, and not its size. The other quantities are unchecked. Measured with Dy alone, in other stacks: about −0.25 V from a 1 nm cap, of which an unknown share reached the interface (Van Elshocht et al., Journal of Vacuum Science and Technology B 27, 209, 2009). No measured shift was compared for Tl.", "limits": "There is no silicon channel, gate metal or fixed charge, and the layer was put at the interface by hand. The potentials have no explicit long-range electrostatics. PET-MAD's energies favour large dipoles more than r²SCAN's do, so it probably exaggerates differences between layers. The slab's free faces can set its gap. The melt's height is fixed by an assumed volume for each oxide, which the added thickness mostly repeats.", "note": "This is one small glass. Its step scatters from glass to glass by 0.6 to 1.2 V, depending on the layer, so only the mean of many is a prediction. A state's shares are as our DFT code divides it among the atoms, and another division would give other shares.", "caution": "Some of these results are doubtful; see the notes after them.", "zero_of_the_shifts": "The blank only adds HfO₂ to HfO₂, which should shift nothing, yet its vacuum step lies 0.26 ± 0.05 V from that of the stack with no layer, for an unknown cause. So the zero of these shifts is unsure by about that much, and those from the blank were mostly more negative than the measured ones.", "threshold_shift_of_all_cells_V": {"mean": -0.504, "standard_error": 0.078, "cells": 124, "mean_from_the_stack_with_no_layer": -0.222}, "r2SCAN": {"vacuum_step_hafnia_less_silica_eV": 0.526, "slab_gap_eV": 3.652, "highest_filled_state_shares": {"Si": 0.0, "O": 0.95, "Hf": 0.05, "Dy": 0.0, "Tl": 0.0}, "lowest_empty_state_shares": {"Si": 0.07, "O": 0.51, "Hf": 0.0, "Dy": 0.14, "Tl": 0.28}, "threshold_shift_V": -2.668, "largest_force_left_eV_per_angstrom": 0.045, "dopants": {"Dy": {"effective_coordination_number": 4.94, "oxygen_bond_angstrom": 2.235, "share_of_its_oxygens_on_Si": 0.61, "share_of_its_oxygens_on_Hf": 0.43}, "Tl": {"effective_coordination_number": 5.6, "oxygen_bond_angstrom": 2.796, "share_of_its_oxygens_on_Si": 0.58, "share_of_its_oxygens_on_Hf": 0.42}}, "Si_O_Si_bridges": 42, "oxygens_on_one_Si": 12, "O_O_bonds": 0}, "structure_from_the_learned_potentials": {"cell_angstrom": [10.5, 10.5, 29.0], "elements": "Si Si O O O Si O Si Si O O Si O O Si O O O O O O Si O O Si Si Si Si O O O Si O O O O Si O Si O O O O O Si O O O Si O O Si O Si O O Si O O O Si O Si O O O O O Si O Si O Hf O Hf O O O O O O O O O Hf Hf Hf Hf O O O O O O O Hf Hf Hf O O O O O Hf Hf O O O O Hf O Hf O O O Hf O Hf Hf O Hf O O Hf O O O O Hf Hf Hf O Hf O O O O O Hf O Hf O O O O O O O Dy Tl Dy O Dy O O O O Dy Dy Tl Dy O", "tags": "110100111011100001001011010000100110001000000011011111000101111100111011111111111121212121222112112221222221222212122122121212212121112121111222111111111111111111", "positions_angstrom": [[10.279, 4.042, 12.299], [5.727, 7.524, 9.504], [6.332, 1.3, 5.201], [5.654, 5.774, 13.305], [5.314, 8.679, 8.409], [4.929, 1.329, 6.055], [6.174, 3.054, 13.267], [7.845, 3.521, 10.569], [2.105, 0.5, 13.452], [9.841, 3.925, 6.928], [7.155, 4.72, 11.46], [6.263, 1.691, 12.325], [9.97, 5.622, 12.336], [1.359, 10.039, 5.448], [8.41, 9.022, 7.395], [3.289, 8.158, 5.628], [5.456, 6.79, 6.424], [0.055, 8.095, 13.185], [3.045, 9.826, 7.641], [9.927, 9.384, 6.966], [4.442, 6.632, 10.034], [8.284, 3.799, 7.39], [2.942, 2.476, 10.078], [0.585, 0.21, 13.906], [10.483, 0.13, 6.093], [9.429, 7.146, 12.51], [7.74, 1.018, 5.976], [6.879, 6.454, 7.119], [4.402, 2.863, 6.135], [0.426, 1.409, 6.963], [1.176, 3.618, 11.609], [3.821, 6.833, 6.407], [3.861, 0.31, 5.365], [7.92, 4.748, 14.145], [10.263, 3.617, 13.883], [8.003, 7.577, 6.79], [0.567, 2.962, 7.354], [3.082, 6.84, 7.886], [1.676, 3.508, 10.074], [7.867, 2.301, 6.962], [8.279, 9.181, 8.987], [9.19, 0.723, 5.222], [6.716, 6.516, 8.738], [3.444, 5.372, 5.781], [4.472, 10.071, 8.414], [1.948, 3.514, 6.78], [6.972, 2.17, 10.885], [4.043, 0.018, 9.908], [2.856, 9.693, 6.011], [7.507, 7.708, 18.144], [9.237, 3.256, 11.355], [3.406, 5.769, 9.059], [6.545, 8.25, 10.753], [9.349, 4.611, 14.943], [8.104, 3.951, 8.982], [0.556, 2.949, 8.973], [3.469, 4.04, 6.73], [9.126, 7.478, 10.893], [7.447, 10.14, 6.757], [8.73, 9.941, 11.51], [6.709, 4.589, 13.056], [2.233, 0.627, 11.793], [3.923, 9.539, 15.256], [2.448, 1.832, 14.267], [3.98, 4.497, 8.236], [5.157, 0.792, 7.589], [2.147, 5.087, 9.812], [4.691, 1.469, 11.926], [3.496, 1.187, 10.913], [7.414, 4.981, 6.694], [8.214, 8.8, 10.562], [8.878, 1.121, 15.234], [7.604, 6.333, 19.662], [9.413, 8.934, 16.054], [7.581, 1.065, 19.684], [2.322, 5.26, 19.884], [9.255, 10.429, 19.674], [4.073, 4.83, 18.099], [9.338, 3.668, 16.247], [0.637, 10.109, 18.046], [0.629, 7.599, 17.888], [5.832, 5.244, 19.879], [2.332, 9.456, 23.79], [7.605, 2.342, 18.134], [2.33, 2.772, 22.265], [2.276, 3.747, 18.398], [5.83, 8.021, 22.27], [9.304, 8.978, 18.134], [4.081, 6.618, 21.784], [5.816, 2.498, 20.083], [9.332, 9.452, 23.795], [7.58, 9.14, 21.978], [2.33, 1.396, 23.737], [9.391, 7.768, 19.973], [4.045, 2.312, 18.098], [4.083, 0.107, 23.362], [2.392, 9.008, 18.378], [9.317, 3.766, 18.428], [2.331, 6.646, 23.74], [0.581, 9.14, 21.974], [0.584, 6.619, 21.783], [7.374, 10.241, 17.865], [0.58, 3.89, 21.972], [5.831, 2.773, 22.265], [7.582, 0.106, 23.363], [2.328, 4.205, 23.791], [7.579, 6.62, 21.784], [9.308, 2.483, 20.119], [4.08, 1.369, 21.781], [7.581, 5.356, 23.363], [0.583, 1.368, 21.779], [9.331, 2.772, 22.264], [9.32, 5.226, 19.924], [5.832, 4.201, 23.794], [5.87, 10.451, 19.999], [4.08, 5.356, 23.365], [7.582, 1.368, 21.78], [5.816, 8.964, 18.599], [0.582, 5.356, 23.362], [9.331, 6.643, 23.737], [0.538, 1.024, 19.612], [4.081, 3.89, 21.976], [2.294, 7.776, 20.045], [9.331, 8.022, 22.269], [4.212, 7.63, 18.168], [4.084, 9.142, 21.973], [9.331, 1.392, 23.733], [5.864, 7.752, 20.19], [2.332, 8.023, 22.267], [4.058, 1.065, 19.678], [0.582, 0.107, 23.361], [4.728, 0.406, 15.694], [4.075, 6.283, 19.654], [0.545, 4.865, 18.183], [5.83, 9.45, 23.799], [4.141, 10.11, 18.22], [9.332, 4.203, 23.792], [2.275, 2.485, 20.058], [5.826, 3.715, 18.405], [7.568, 4.892, 18.131], [0.568, 6.368, 19.605], [5.832, 1.39, 23.732], [7.582, 3.89, 21.975], [5.828, 6.641, 23.74], [8.047, 7.641, 13.266], [3.161, 9.79, 13.785], [2.107, 3.347, 16.412], [2.312, 10.466, 19.875], [0.591, 7.811, 15.56], [6.102, 6.17, 16.165], [3.929, 2.483, 15.787], [5.058, 8.424, 14.918], [0.393, 2.045, 15.644], [2.658, 8.982, 16.177], [10.052, 6.005, 15.178], [6.84, 0.461, 13.179], [5.885, 3.218, 16.349], [5.942, 7.86, 13.081], [8.991, 9.999, 13.794], [1.04, 8.932, 10.783], [7.04, 1.307, 16.208], [0.38, 2.278, 18.047]]}, "structure_after_r2SCAN": {"cell_angstrom": [10.5, 10.5, 29.0], "elements": "Si Si O O O Si O Si Si O O Si O O Si O O O O O O Si O O Si Si Si Si O O O Si O O O O Si O Si O O O O O Si O O O Si O O Si O Si O O Si O O O Si O Si O O O O O Si O Si O Hf O Hf O O O O O O O O O Hf Hf Hf Hf O O O O O O O Hf Hf Hf O O O O O Hf Hf O O O O Hf O Hf O O O Hf O Hf Hf O Hf O O Hf O O O O Hf Hf Hf O Hf O O O O O Hf O Hf O O O O O O O Dy Tl Dy O Dy O O O O Dy Dy Tl Dy O", "tags": "110100111011100001001011010000100110001000000011011111000101111100111011111111111121212121222112112221222221222212122122121212212121112121111222111111111111111111", "positions_angstrom": [[10.232, 4.002, 12.18], [5.713, 7.517, 9.495], [6.332, 1.3, 5.201], [5.522, 5.744, 13.134], [5.314, 8.679, 8.409], [4.929, 1.329, 6.055], [6.104, 3.051, 13.179], [7.792, 3.466, 10.527], [1.97, 0.494, 13.256], [9.841, 3.925, 6.928], [7.086, 4.683, 11.353], [6.166, 1.684, 12.253], [9.906, 5.572, 12.131], [1.359, 10.039, 5.448], [8.41, 9.022, 7.395], [3.289, 8.158, 5.628], [5.456, 6.79, 6.424], [0.007, 8.039, 12.988], [3.045, 9.826, 7.641], [9.927, 9.384, 6.966], [4.435, 6.624, 10.025], [8.284, 3.799, 7.39], [2.966, 2.504, 9.976], [0.488, 0.105, 13.724], [10.483, 0.13, 6.093], [9.355, 7.08, 12.395], [7.74, 1.018, 5.976], [6.879, 6.454, 7.119], [4.402, 2.863, 6.135], [0.426, 1.409, 6.963], [1.16, 3.588, 11.558], [3.821, 6.833, 6.407], [3.861, 0.31, 5.365], [7.849, 4.791, 13.964], [10.191, 3.613, 13.752], [8.003, 7.577, 6.79], [0.567, 2.962, 7.354], [3.082, 6.84, 7.886], [1.683, 3.51, 10.042], [7.867, 2.301, 6.962], [8.279, 9.181, 8.987], [9.19, 0.723, 5.222], [6.716, 6.516, 8.738], [3.444, 5.372, 5.781], [4.472, 10.071, 8.414], [1.948, 3.514, 6.78], [6.885, 2.133, 10.81], [4.055, 0.016, 9.898], [2.856, 9.693, 6.011], [7.337, 7.809, 17.784], [9.188, 3.167, 11.283], [3.398, 5.767, 9.059], [6.498, 8.266, 10.733], [9.276, 4.649, 14.753], [8.104, 3.951, 8.982], [0.556, 2.949, 8.973], [3.469, 4.04, 6.73], [9.042, 7.446, 10.79], [7.447, 10.14, 6.757], [8.675, 9.945, 11.452], [6.613, 4.587, 12.936], [2.096, 0.682, 11.601], [3.821, 9.679, 15.003], [2.254, 1.833, 14.07], [3.98, 4.497, 8.236], [5.157, 0.792, 7.589], [2.128, 5.094, 9.786], [4.581, 1.512, 11.894], [3.436, 1.202, 10.838], [7.414, 4.981, 6.694], [8.159, 8.787, 10.542], [8.778, 1.189, 15.024], [7.424, 6.434, 19.312], [9.264, 8.943, 15.715], [7.394, 1.14, 19.323], [2.152, 5.345, 19.533], [9.078, 10.512, 19.29], [3.902, 4.946, 17.732], [9.196, 3.7, 16.029], [0.466, 10.241, 17.638], [0.483, 7.713, 17.559], [5.652, 5.326, 19.524], [2.146, 9.528, 23.42], [7.409, 2.441, 17.799], [2.144, 2.844, 21.895], [2.094, 3.855, 18.06], [5.643, 8.093, 21.901], [9.125, 9.065, 17.791], [3.894, 6.69, 21.415], [5.62, 2.564, 19.722], [9.145, 9.524, 23.425], [7.393, 9.212, 21.608], [2.143, 1.468, 23.367], [9.213, 7.858, 19.596], [3.864, 2.424, 17.727], [3.896, 0.179, 22.992], [2.22, 9.111, 18.041], [9.137, 3.863, 18.14], [2.144, 6.718, 23.37], [0.394, 9.212, 21.605], [0.397, 6.691, 21.414], [7.19, 10.342, 17.475], [0.394, 3.962, 21.602], [5.644, 2.845, 21.895], [7.395, 0.178, 22.993], [2.142, 4.277, 23.422], [7.392, 6.692, 21.414], [9.128, 2.544, 19.763], [3.893, 1.441, 21.411], [7.394, 5.428, 22.994], [0.396, 1.44, 21.409], [9.144, 2.844, 21.895], [9.136, 5.322, 19.608], [5.645, 4.273, 23.424], [5.694, 10.524, 19.629], [3.894, 5.428, 22.996], [7.395, 1.44, 21.41], [5.634, 9.066, 18.221], [0.395, 5.428, 22.993], [9.145, 6.715, 23.368], [0.369, 1.103, 19.268], [3.894, 3.962, 21.607], [2.123, 7.857, 19.687], [9.144, 8.094, 21.899], [4.028, 7.735, 17.8], [3.897, 9.214, 21.604], [9.144, 1.464, 23.364], [5.678, 7.833, 19.804], [2.145, 8.094, 21.898], [3.877, 1.165, 19.314], [0.395, 0.179, 22.991], [4.568, 0.586, 15.381], [3.898, 6.384, 19.289], [0.354, 4.972, 17.86], [5.644, 9.522, 23.429], [3.962, 10.223, 17.862], [9.145, 4.275, 23.422], [2.113, 2.559, 19.702], [5.644, 3.809, 18.082], [7.4, 4.997, 17.796], [0.396, 6.459, 19.265], [5.645, 1.462, 23.362], [7.395, 3.962, 21.605], [5.641, 6.713, 23.37], [7.969, 7.577, 13.133], [3.107, 9.835, 13.496], [1.935, 3.521, 16.071], [2.13, 10.545, 19.522], [0.52, 7.881, 15.286], [5.983, 6.234, 15.959], [3.774, 2.675, 15.456], [4.992, 8.574, 14.781], [0.281, 2.042, 15.477], [2.518, 9.12, 15.86], [9.99, 6.042, 14.918], [6.739, 0.466, 13.113], [5.74, 3.39, 16.023], [5.865, 7.828, 13.016], [8.883, 10.006, 13.701], [0.934, 8.893, 10.726], [6.864, 1.445, 15.855], [0.264, 2.399, 17.744]]}, "notes_on_the_results": {"known_limit": "Where our DFT code holds a lanthanide's 4f shell in the core, it uses pslibrary's PAW files with an added f projector. That projector was set by agreement with VASP, so a repeat in VASP isn't wholly independent. "}, "run_times": ["melt and quench of 2 cells with the learned potential PET-MAD, 64 runs (162 atoms): 2,609 to 7,715 s each on 4 vCPUs (AMD EPYC, Intel Xeon).", "r²SCAN relaxation in our DFT code, 124 runs (162 atoms): 99 to 851 s each on 16 vCPUs (AMD EPYC, Intel Xeon).", "HSE06 single point in our DFT code, 4 runs (162 atoms): 441 to 795 s each on 16 vCPUs (AMD EPYC, Intel Xeon)."]}